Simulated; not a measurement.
{"series": "Ions by the loss of I from MBr2I2, in the gas", "what_changes": "the central atom, M", "about": "These values are gathered from the members' own records, and the series may have further members that aren't given here. A pair of members is compared in the methods that have both. The methods disagree on it if two put it in opposite orders, each by more than any stated margin, and it's otherwise too close to tell if one is within that margin. Signs are counted likewise. A percentage is null where the mean size is within the margin. Agreement between methods doesn't show that they're right.", "quantities": [{"quantity": "the threshold at 0 K of dissociative attachment, with the electron on what is lost, in eV", "methods_and_checks": ["A threshold is the least energy that an electron has to bring for the parts at rest, with no barrier or resonance calculated, and a negative one means that the step gives out energy. Single points in PySCF, in a triple-zeta basis with diffuse functions (quadruple zeta for CCSD(T)), on ωB97X-D3(BJ) structures, with a shared spin–orbit shift and, unless the value is vertical, zero-point energy. A member may never have been made. Each ion has the lowest form that any start reached. Other isomers weren't searched for, and may lie lower. Thresholds of attachment aren't checked against measurements."], "members": [{"member": "e⁻ + CBr2I2 → CBr2I + I⁻", "ωB97M-V": -1.34, "PBE0-D3(BJ)": -1.43, "r²SCAN-D4": -1.6, "B2GP-PLYP-D3(BJ)": -1.23, "CCSD(T)": -1.32}, {"member": "e⁻ + SiBr2I2 → SiBr2I + I⁻", "ωB97M-V": -0.04, "PBE0-D3(BJ)": -0.1, "r²SCAN-D4": -0.24, "B2GP-PLYP-D3(BJ)": -0.02, "CCSD(T)": -0.08}, {"member": "e⁻ + GeBr2I2 → GeBr2I + I⁻", "ωB97M-V": -0.66, "PBE0-D3(BJ)": -0.61, "r²SCAN-D4": -0.75, "B2GP-PLYP-D3(BJ)": -0.51, "CCSD(T)": -0.59}], "agreement": {"margin": 0.05, "all methods": {"on_each_member's_sign": {"agree": 2, "disagree": 0, "too_close_to_tell": 1}, "on_each_pair's_order": {"agree": 3, "disagree": 0}}, "PBE0-D3(BJ) against ωB97M-V": {"on_each_member's_sign": {"agree": 2, "disagree": 0, "too_close_to_tell": 1}, "on_each_pair's_order": {"agree": 3, "disagree": 0}, "mean_difference": -0.0333, "mean_absolute_difference_as_percent_of_the_mean_size": 9.8, "mean_absolute_difference_in_changes_between_members_as_percent_of_their_mean_size": 10.8}, "r²SCAN-D4 against ωB97M-V": {"on_each_member's_sign": {"agree": 2, "disagree": 0, "too_close_to_tell": 1}, "on_each_pair's_order": {"agree": 3, "disagree": 0}, "mean_difference": -0.183, "mean_absolute_difference_as_percent_of_the_mean_size": 27.0, "mean_absolute_difference_in_changes_between_members_as_percent_of_their_mean_size": 13.1}, "B2GP-PLYP-D3(BJ) against ωB97M-V": {"on_each_member's_sign": {"agree": 2, "disagree": 0, "too_close_to_tell": 1}, "on_each_pair's_order": {"agree": 3, "disagree": 0}, "mean_difference": 0.0933, "mean_absolute_difference_as_percent_of_the_mean_size": 13.7, "mean_absolute_difference_in_changes_between_members_as_percent_of_their_mean_size": 10.0}, "CCSD(T) against ωB97M-V": {"on_each_member's_sign": {"agree": 2, "disagree": 0, "too_close_to_tell": 1}, "on_each_pair's_order": {"agree": 3, "disagree": 0}, "mean_difference": 0.0167, "mean_absolute_difference_as_percent_of_the_mean_size": 6.4, "mean_absolute_difference_in_changes_between_members_as_percent_of_their_mean_size": 8.5}}}, {"quantity": "the threshold at 0 K of dissociative ionisation, in eV", "methods_and_checks": ["A threshold is the least energy that an electron has to bring for the parts at rest, with no barrier or resonance calculated, and a negative one means that the step gives out energy. Single points in PySCF, in a triple-zeta basis with diffuse functions (quadruple zeta for CCSD(T)), on ωB97X-D3(BJ) structures, with a shared spin–orbit shift and, unless the value is vertical, zero-point energy. A member may never have been made. Each ion has the lowest form that any start reached. Other isomers weren't searched for, and may lie lower. The check that follows covers only the members that are marked as within it. On 16 measured thresholds of dissociative ionisation (of halomethanes, three hydrides and three carbonyls), ωB97M-V is off by a mean of 0.25 eV (2.1%), which passes the limit of 3% that was set beforehand, as do its trends."], "members": [{"member": "e⁻ + CBr2I2 → CBr2I⁺ + I + 2 e⁻", "note": "It's within the check.", "ωB97M-V": 9.27, "PBE0-D3(BJ)": 9.24, "r²SCAN-D4": 9.06, "B2GP-PLYP-D3(BJ)": 9.27, "CCSD(T)": 9.3}, {"member": "e⁻ + SiBr2I2 → SiBr2I⁺ + I + 2 e⁻", "ωB97M-V": 10.3, "PBE0-D3(BJ)": 10.41, "r²SCAN-D4": 10.32, "B2GP-PLYP-D3(BJ)": 10.31, "CCSD(T)": 10.29}, {"member": "e⁻ + GeBr2I2 → GeBr2I⁺ + I + 2 e⁻", "ωB97M-V": 10.22, "PBE0-D3(BJ)": 10.31, "r²SCAN-D4": 10.26, "B2GP-PLYP-D3(BJ)": 10.27, "CCSD(T)": 10.22}], "agreement": {"margin": 0.05, "all methods": {"on_each_member's_sign": {"agree": 3, "disagree": 0}, "on_each_pair's_order": {"agree": 2, "disagree": 0, "too_close_to_tell": 1}}, "PBE0-D3(BJ) against ωB97M-V": {"on_each_member's_sign": {"agree": 3, "disagree": 0}, "on_each_pair's_order": {"agree": 3, "disagree": 0}, "mean_difference": 0.0567, "mean_absolute_difference_as_percent_of_the_mean_size": 0.8, "mean_absolute_difference_in_changes_between_members_as_percent_of_their_mean_size": 13.6}, "r²SCAN-D4 against ωB97M-V": {"on_each_member's_sign": {"agree": 3, "disagree": 0}, "on_each_pair's_order": {"agree": 3, "disagree": 0}, "mean_difference": -0.05, "mean_absolute_difference_as_percent_of_the_mean_size": 0.9, "mean_absolute_difference_in_changes_between_members_as_percent_of_their_mean_size": 24.3}, "B2GP-PLYP-D3(BJ) against ωB97M-V": {"on_each_member's_sign": {"agree": 3, "disagree": 0}, "on_each_pair's_order": {"agree": 2, "disagree": 0, "too_close_to_tell": 1}, "mean_difference": 0.02, "mean_absolute_difference_as_percent_of_the_mean_size": 0.2, "mean_absolute_difference_in_changes_between_members_as_percent_of_their_mean_size": 4.9}, "CCSD(T) against ωB97M-V": {"on_each_member's_sign": {"agree": 3, "disagree": 0}, "on_each_pair's_order": {"agree": 3, "disagree": 0}, "mean_difference": 0.00667, "mean_absolute_difference_as_percent_of_the_mean_size": 0.1, "mean_absolute_difference_in_changes_between_members_as_percent_of_their_mean_size": 3.9}}}, {"quantity": "the threshold at 0 K of dissociative attachment, with the electron on what remains, in eV", "methods_and_checks": ["A threshold is the least energy that an electron has to bring for the parts at rest, with no barrier or resonance calculated, and a negative one means that the step gives out energy. Single points in PySCF, in a triple-zeta basis with diffuse functions (quadruple zeta for CCSD(T)), on ωB97X-D3(BJ) structures, with a shared spin–orbit shift and, unless the value is vertical, zero-point energy. A member may never have been made. Each ion has the lowest form that any start reached. Other isomers weren't searched for, and may lie lower. Thresholds of attachment aren't checked against measurements."], "members": [{"member": "e⁻ + CBr2I2 → CBr2I⁻ + I", "ωB97M-V": -0.73, "PBE0-D3(BJ)": -0.68, "r²SCAN-D4": -0.92, "B2GP-PLYP-D3(BJ)": -0.62, "CCSD(T)": -0.8}, {"member": "e⁻ + SiBr2I2 → SiBr2I⁻ + I", "ωB97M-V": -0.38, "PBE0-D3(BJ)": -0.17, "r²SCAN-D4": -0.19, "B2GP-PLYP-D3(BJ)": -0.2, "CCSD(T)": -0.32}, {"member": "e⁻ + GeBr2I2 → GeBr2I⁻ + I", "ωB97M-V": -1.58, "PBE0-D3(BJ)": -1.35, "r²SCAN-D4": -1.43, "B2GP-PLYP-D3(BJ)": -1.35, "CCSD(T)": -1.47}], "agreement": {"margin": 0.05, "all methods": {"on_each_member's_sign": {"agree": 3, "disagree": 0}, "on_each_pair's_order": {"agree": 3, "disagree": 0}}, "PBE0-D3(BJ) against ωB97M-V": {"on_each_member's_sign": {"agree": 3, "disagree": 0}, "on_each_pair's_order": {"agree": 3, "disagree": 0}, "mean_difference": 0.163, "mean_absolute_difference_as_percent_of_the_mean_size": 18.2, "mean_absolute_difference_in_changes_between_members_as_percent_of_their_mean_size": 15.0}, "r²SCAN-D4 against ωB97M-V": {"on_each_member's_sign": {"agree": 3, "disagree": 0}, "on_each_pair's_order": {"agree": 3, "disagree": 0}, "mean_difference": 0.05, "mean_absolute_difference_as_percent_of_the_mean_size": 19.7, "mean_absolute_difference_in_changes_between_members_as_percent_of_their_mean_size": 31.7}, "B2GP-PLYP-D3(BJ) against ωB97M-V": {"on_each_member's_sign": {"agree": 3, "disagree": 0}, "on_each_pair's_order": {"agree": 3, "disagree": 0}, "mean_difference": 0.173, "mean_absolute_difference_as_percent_of_the_mean_size": 19.3, "mean_absolute_difference_in_changes_between_members_as_percent_of_their_mean_size": 10.0}, "CCSD(T) against ωB97M-V": {"on_each_member's_sign": {"agree": 3, "disagree": 0}, "on_each_pair's_order": {"agree": 3, "disagree": 0}, "mean_difference": 0.0333, "mean_absolute_difference_as_percent_of_the_mean_size": 8.9, "mean_absolute_difference_in_changes_between_members_as_percent_of_their_mean_size": 15.0}}}]}